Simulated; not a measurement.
{"formula": "Sr3Al3Ge2SbO14", "space_group": "P321", "property": "surface energy and band edges", "of": {"face": "(1 1 -2 0)", "terminations": ["2 Sr, with 2 O at 0.18 Å beneath it as cut", "Al, with 2 O at 0.67 Å beneath it as cut"]}, "method": {"name": "r²SCAN on a slab", "program": "dft"}, "notes": ["The cut breaks 11.0 Sr–O (2.53 to 2.91 Å) and 5.5 Al–O (1.76 to 1.79 Å) bonds per nm², for the two new faces together.", "The slab's two sides differ, so its energy and stress are their means, and any pair of numbers is in the order of the terminations.", "The slab is bare and stoichiometric. A learned potential (PET-OMat) chose its cut.", "The values leave out spin–orbit coupling.", "The remaining notes are on the crystal's structure and ground state.", "The gap in r²SCAN is typically 20 to 30% too narrow, by our tests."], "caution": "Some of these results are doubtful; see the notes after them.", "structure": {"cell": {"a": 8.311, "c": 5.051}, "sites": [["Sr", "3e", 0.4259, 0, 0], ["Al", "3f", 0.7512, 0, 0.5], ["Ge", "2d", "1/3", "2/3", 0.4771], ["Sb", "1a", 0, 0, 0], ["O", "2d", "1/3", "2/3", 0.8167], ["O", "6g", 0.0968, 0.2195, 0.7633], ["O", "6g", 0.1586, 0.6998, 0.334]], "relaxed_in": "r²SCAN", "starting_structure": "a calculated one from the Materials Cloud three-dimensional crystals database, as copied in the data set Massive Atomic Diversity", "slab": {"atoms": 115, "thickness_A": 20.8, "surface_cell": {"a": 5.05, "b": 14.4, "gamma": 90.0}}}, "values": {"mean_surface_energy_J_per_m2": null, "ionisation_energy_eV": null, "electron_affinity_eV": null}, "ground_state": {"method": "r²SCAN", "program": "dft", "energy_above_hull_meV_per_atom": 0, "magnetic_order": "none"}, "notes_on_the_results": {"notes": ["As cut, the slab has an electric field inside, from a polar cut or from charge that passes between its sides, and it wasn't relaxed. Another termination of this face needn't have one. Such a field tilts a slab's levels, and makes its energy depend on its thickness. So its figures are unreliable, and none is given as a value."], "on_the_method": {"known_error": "None applies, since it gives no value."}}, "run_times": {"this_property": ["The learned potential PET-OMat, first guess at the structure, which DFT may not use (23 atoms): 11 s on 4 vCPUs (Intel Xeon).", "The learned potential PET-OMat, screening and relaxations of candidate slabs, 5 runs (at most 128 atoms): from 2.1 min (1 face) to 12 min (12 faces) on 16 vCPUs (AMD EPYC), summing to 22 min.", "r²SCAN relaxation in a fixed cell, 5 runs (cell with vacuum): from 44 s (46 atoms, 8 k-points, 7 steps) to 5.3 min (115 atoms, 20 k-points, 6 steps) on 16 vCPUs (AMD EPYC), summing to 12 min.", "r²SCAN single point, 19 runs: from 33 s (69 atoms, 12 k-points, cell with vacuum) to 8.8 min (138 atoms, 36 k-points, cell with vacuum) on 16 vCPUs, summing to 63 min.", "r²SCAN single point, 7 runs: from 16 s (23 atoms, 48 k-points) to 66 s (23 atoms, 108 k-points) on 4 vCPUs (AMD EPYC), summing to 4.1 min.", "r²SCAN single point with band energies, 2 runs (cell with vacuum): 84 s (69 atoms, 12 k-points, bands at 22 k-points) and 10 min (115 atoms, 42 k-points, bands at 17 k-points) on 16 vCPUs (AMD EPYC).", "r²SCAN single point with band energies (23 atoms, 36 k-points, bands at 1 k-point): 16 s on 4 vCPUs (AMD EPYC).", "HSE06 single point with band energies (23 atoms, 36 k-points, bands at 2 k-points): 2.6 min on 16 vCPUs (Intel Xeon).", "HSE06 single point, 2 runs (cell with vacuum): 10 min (46 atoms, 6 k-points) and 1.7 h (69 atoms, 9 k-points) on 16 vCPUs (AMD EPYC).", "Together these used 60 vCPU-hours.", "These runs were for 6 cuts of its faces together."]}}